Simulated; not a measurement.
{"formula": "CaFe2Ge2", "space_group": "C2/m", "property": "magnetic moments under pressure", "method": {"name": "r²SCAN, from cells of slightly less and more volume with the shape and atoms relaxed, at 0 K", "program": "dft", "known_error": "In our tests of r²SCAN on three strongly magnetic metals, the net moment's fall with pressure was within 12% of the measured one in two of them, but three times too small in YFe₂, and in 29 crystals whose d ln m/d ln V was 1 or more, another meta-GGA found no magnetic order in half, and typically differed by a factor of two in the rest."}, "notes": ["The remaining notes are on the crystal's structure and ground state.", "r²SCAN puts the magnetic metals Cr, Fe and Co too low in energy beside many of their compounds, so one that has been made can seem unstable, most of all where that element is among its competing phases.", "A non-collinear magnetic order, of which none was calculated, may be lower.", "r²SCAN can give a metal moments that are too large, or that the real one lacks, and can choose the wrong order."], "caution": "The crystal's structure or ground state is in some doubt; see the notes after the results.", "structure": {"cell": {"a": 11.473, "b": 3.95, "c": 3.989, "beta": 108.41}, "sites": [["Ca", "2a", 0, 0, 0], ["Fe", "4i", 0.2499, 0, 0.7776], ["Ge", "4i", 0.3804, 0, 0.3991]], "relaxed_in": "r²SCAN", "starting_structure": "a calculated one from the Open Quantum Materials Database"}, "values": {"log_moment_slope_with_log_volume": 0.83, "hydrostatic_bulk_modulus_GPa": 81.4}, "ground_state": {"method": "r²SCAN", "program": "dft", "energy_above_hull_meV_per_atom": 48, "magnetic_order": "antiferromagnetic"}, "notes_on_the_results": {"notes": ["With 2% less and more volume (steps of 0.02 in ln V), and the shape and atoms relaxed, in the same magnetic order, the pressure changes by +1.70 and −1.55 GPa, which is a bulk modulus of 81.4 GPa. Each 1% of volume changes a by 0.29%, b by 0.34% and c by 0.36%, and the angles too.", "The integral of the spin density's size, which is 1.20 μB per atom, changes by −1.71% when squeezed and by +1.63% when stretched, so d ln m/d ln V is 0.83.", "The remaining notes are on the crystal's structure and ground state.", "The crystal's relaxation began in space group I4/mmm with 5 atoms in the primitive cell, and didn't keep that symmetry.", "Against the structure on which the magnetic orders were first compared, the lowest one's relaxation strains the crystal by up to 2.3% and shifts atoms by up to 0.11 Å."]}, "run_times": {"this_property": ["r²SCAN relaxation in a fixed cell, 7 runs (10 atoms, 648 k-points, spin-polarised): from 16 s (1 step) to 97 s (4 steps) on 16 vCPUs, summing to 6.7 min."]}}